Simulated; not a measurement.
{"material": "amorphous Zr₇₇Mo₂₃", "family": "amorphous metals", "design": {"base": "Zr", "second": "Mo", "second_percent": 23, "third": null, "third_percent": 0, "fourth": null, "fourth_percent": 0}, "nominal_atomic_percent": {"Mo": 23.0, "Zr": 77.0}, "method": "One cell of this glass, which learned potentials quenched from the melt and DFT then relaxed. One cell's values scatter about the glass's. So fast a quench leaves more disorder than a real glass has, and the composition may really crystallise or unmix. VASP then calculated the cells in r²SCAN at one k-point, without spin. A cell counts as relaxed if no force is over 0.15 eV/Å. For the moduli, our DFT code relaxed the atoms of this cell further, to a tolerance of 0.01 eV/Å, in r²SCAN at one k-point, at VASP's volume and with spin treated as in VASP. No atom moved by more than 0.08 Å. Our DFT code then relaxed the atoms again under each of six strains, at ±1%. A cell gives no moduli if an atom then moves by over 0.15 Å. One k-point is coarse for a metal, so a finer mesh could move the moduli either way. The moduli are Voigt's averages, an upper bound. Neighbours are counted within the mean of their solid-angle shells, and their means are over the atoms. The mean bond length averages each kind of bond's median. The formation energy is from the elements' crystals and molecules, whose runs had their own cutoff and k-meshes, with no correction.", "check_against_measurements": {"summary": "Against measurements on amorphous metals, this method's mean error, and its root-mean-square error in a change, were: density 3% high and 9% (31 cases); Young's modulus 9% low and 17% (58 cases, and 2 with no value). Over amorphous materials of all sorts, they were 1% high and 2% for 50 bond lengths, and 1% high and 13% for 53 coordination numbers. No formation energy or thermal conductivity was compared. Magnetisations were compared almost only for alloys rich in Fe, Co and Ni. The spins start parallel, so a dilute alloy can keep a moment here and really be no ferromagnet, as Co₄₅Y₅₅ did, with 0.12 T. Moduli for which DFT relaxed the atoms under strain, as here, weren't compared with measurements. In those that were, a learned potential proposed how the atoms shift, which relaxes them less fully, and so gives stiffer values. So this record's method is probably further below measured moduli, on average, than that comparison shows.", "properties": {"density": {"bar": "missed, with an error in a change of 9%, against a bar of 5.5% and 80% for predicting no change", "least_change_taken_as_resolved": "10%"}, "Young's modulus": {"bar": "unchecked", "least_change_taken_as_resolved": "22%"}}}, "atoms_in_the_cell": {"Mo": 23, "Zr": 77}, "density_g_per_cm3": 7.13, "youngs_modulus_gpa": 57.911, "mean_coordination": 12.3, "mean_bond_length_angstrom": 3.141, "formation_energy_ev_per_atom": 0.129, "bulk_modulus_gpa": 105.741, "shear_modulus_gpa": 20.554, "failures": [], "structure_from_the_learned_potential": {"cubic_cell_side_angstrom": 12.912, "positions_angstrom": {"Mo": [[6.765, 2.764, 5.26], [8.923, 7.543, 2.701], [7.099, 7.967, 4.389], [12.512, 5.184, 1.447], [9.132, 10.867, 10.85], [4.18, 1.745, 1.687], [0.315, 6.599, 5.81], [2.407, 11.768, 4.488], [8.359, 2.895, 6.995], [10.636, 10.976, 6.91], [4.281, 9.819, 0.92], [1.488, 0.859, 0.804], [10.8, 9.732, 2.664], [0.631, 1.243, 7.989], [12.35, 1.929, 2.439], [3.284, 11.977, 2.109], [10.038, 4.019, 8.511], [1.09, 8.145, 10.727], [9.443, 2.14, 0.084], [2.34, 1.269, 3.436], [4.509, 1.847, 9.91], [12.243, 4.144, 3.712], [5.18, 8.379, 6.284]], "Zr": [[12.678, 9.433, 4.676], [1.627, 3.845, 5.543], [11.589, 9.247, 11.228], [10.277, 6.855, 0.353], [10.512, 1.358, 10.491], [9.921, 2.355, 4.416], [4.178, 11.131, 6.678], [12.666, 8.37, 1.111], [4.412, 3.598, 4.059], [10.777, 1.098, 7.294], [12.51, 3.43, 9.576], [12.585, 8.958, 7.944], [11.645, 12.316, 12.696], [9.853, 0.23, 2.136], [10.863, 6.654, 9.905], [4.71, 4.731, 1.0], [6.735, 8.101, 1.435], [3.749, 9.561, 11.053], [2.548, 7.157, 0.503], [11.35, 6.768, 3.573], [5.265, 6.782, 8.752], [0.931, 0.774, 10.866], [7.216, 2.156, 2.494], [9.401, 10.004, 0.435], [10.026, 4.294, 11.472], [6.213, 9.779, 8.994], [8.16, 7.866, 11.103], [7.67, 2.362, 9.847], [0.114, 1.287, 5.059], [9.096, 5.304, 5.154], [8.338, 0.001, 12.312], [9.509, 9.36, 8.737], [4.467, 6.99, 3.38], [11.562, 11.783, 9.279], [10.761, 6.732, 7.108], [5.342, 3.582, 7.681], [7.766, 7.706, 7.206], [0.819, 11.645, 6.831], [2.859, 6.141, 10.489], [1.478, 10.667, 12.875], [5.344, 4.358, 10.718], [2.477, 8.84, 5.473], [0.252, 11.894, 2.591], [6.504, 10.248, 12.14], [7.585, 5.122, 12.834], [3.159, 1.336, 6.33], [0.151, 5.78, 11.834], [3.178, 12.732, 8.986], [8.552, 12.374, 8.617], [5.166, 0.296, 4.282], [1.885, 3.693, 2.044], [2.425, 3.243, 8.832], [9.913, 4.134, 1.913], [5.333, 7.194, 11.924], [3.282, 6.01, 6.495], [6.034, 2.153, 12.589], [2.245, 9.322, 2.613], [3.749, 12.746, 12.269], [6.186, 5.607, 5.868], [0.681, 6.031, 8.307], [11.739, 3.904, 6.457], [9.775, 8.926, 5.226], [1.518, 6.376, 3.548], [7.049, 5.219, 2.982], [12.325, 2.696, 12.77], [8.138, 10.56, 3.119], [2.773, 2.967, 12.125], [2.862, 8.644, 8.333], [1.252, 10.704, 9.912], [6.099, 12.318, 1.507], [10.879, 11.963, 4.642], [7.916, 5.341, 9.081], [6.076, 0.642, 7.425], [7.272, 10.561, 6.236], [5.073, 10.099, 3.756], [6.038, 12.59, 10.3], [8.162, 0.227, 5.141]]}}, "structure_relaxed_by_dft": {"cubic_cell_side_angstrom": 12.907, "positions_angstrom": {"Mo": [[6.756, 2.783, 5.17], [8.918, 7.479, 2.653], [7.067, 7.957, 4.313], [12.518, 5.143, 1.498], [9.187, 10.866, 10.824], [4.169, 1.773, 1.682], [0.179, 6.508, 5.778], [2.407, 11.726, 4.487], [8.386, 2.9, 6.94], [10.625, 10.858, 6.88], [4.286, 9.846, 0.99], [1.481, 0.84, 0.765], [10.674, 9.646, 2.7], [0.673, 1.364, 7.98], [12.325, 1.664, 2.454], [3.266, 11.966, 2.101], [10.036, 3.991, 8.512], [1.169, 8.169, 10.807], [9.427, 2.141, 0.107], [2.266, 1.247, 3.467], [4.675, 1.905, 9.932], [12.365, 3.948, 3.698], [5.088, 8.376, 6.257]], "Zr": [[12.67, 9.455, 4.719], [1.538, 3.778, 5.716], [11.649, 9.235, 11.195], [10.335, 6.877, 0.341], [10.568, 1.387, 10.409], [9.898, 2.399, 4.376], [4.21, 11.201, 6.698], [12.624, 8.556, 1.143], [4.326, 3.613, 4.093], [10.743, 1.067, 7.252], [12.573, 3.533, 9.565], [12.63, 8.976, 7.996], [11.641, 12.335, 12.589], [9.832, 0.17, 2.112], [10.9, 6.637, 9.983], [4.72, 4.734, 1.015], [6.649, 8.156, 1.371], [3.87, 9.658, 11.12], [2.507, 7.23, 0.532], [11.359, 6.674, 3.542], [5.168, 6.724, 8.712], [0.897, 0.769, 10.816], [7.186, 2.099, 2.558], [9.442, 10.037, 0.417], [9.99, 4.275, 11.415], [6.196, 9.748, 9.038], [8.072, 7.826, 11.119], [7.756, 2.388, 9.815], [0.037, 1.15, 5.117], [9.09, 5.39, 5.315], [8.406, 0.021, 12.293], [9.44, 9.324, 8.747], [4.445, 7.004, 3.368], [11.575, 11.735, 9.306], [10.757, 6.758, 7.241], [5.376, 3.619, 7.638], [7.647, 7.755, 7.169], [0.873, 11.653, 6.923], [2.813, 6.074, 10.505], [1.513, 10.711, 12.863], [5.45, 4.407, 10.714], [2.471, 8.763, 5.479], [0.183, 11.824, 2.522], [6.618, 10.353, 12.103], [7.568, 5.217, 12.881], [3.18, 1.378, 6.307], [0.169, 5.667, 11.895], [3.197, 12.867, 9.002], [8.592, 12.368, 8.538], [5.123, 0.281, 4.289], [1.907, 3.663, 1.947], [2.515, 3.33, 8.862], [9.947, 4.175, 1.86], [5.229, 7.152, 11.91], [3.28, 5.898, 6.412], [6.074, 2.204, 12.655], [2.164, 9.261, 2.659], [3.77, 12.803, 12.265], [6.118, 5.641, 5.748], [0.759, 6.095, 8.273], [11.696, 3.878, 6.445], [9.745, 8.826, 5.239], [1.545, 6.278, 3.557], [7.178, 5.175, 2.969], [12.29, 2.642, 12.815], [8.003, 10.556, 3.075], [2.788, 2.945, 12.044], [2.921, 8.649, 8.373], [1.369, 10.725, 9.89], [6.074, 12.35, 1.49], [10.778, 11.918, 4.59], [7.936, 5.433, 8.997], [6.084, 0.736, 7.443], [7.201, 10.573, 6.212], [4.994, 10.084, 3.769], [6.08, 12.617, 10.303], [8.079, 0.216, 5.112]]}}, "run_times": ["tight r²SCAN relaxation in our DFT code, 6 runs (100 atoms): 48 to 342 s each on 16 vCPUs (AMD EPYC, Intel Xeon).", "r²SCAN relaxations in our DFT code at a strain of each sign, 23 runs (100 atoms): 79 to 360 s each on 16 vCPUs (AMD EPYC, Intel Xeon)."]}